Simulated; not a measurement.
{"formula": "RbTbGeBr6", "space_group": "P312", "property": "effective masses", "method": {"name": "r²SCAN+rVV10 without spin–orbit coupling or phonons, as the bare bands' conductivity masses, averaged over each edge's carriers at 300 K", "program": "Our DFT code and BoltzTraP2 26.3.1"}, "notes": ["A carrier's mass is the harmonic mean over directions.", "The distance to the next band is the least at one k-point, among the states within 0.1 eV of the edge.", "Real 4f levels, which are left out, can lie within the gap, and then take the place of a band edge.", "Coordinates of k are in the reciprocal axes of the conventional cell.", "The remaining notes are on the crystal's structure and ground state.", "Tb is calculated as trivalent, with its 4f electrons held in the core, so their moment and levels are left out. Its PAW file is pslibrary's, regenerated with an added f projector that was set by agreement with VASP.", "The gap in r²SCAN+rVV10 is usually too narrow, but the 4f levels that are left out, above all Pr's and Tb's, can really lie inside a wide gap, and make the real one narrower still."], "caution": "Some of these results are doubtful; see the notes after them.", "values": {"electron_mass_mₑ": 1.5, "electron_masses_by_direction_mₑ": {"in the ab plane": 1.4, "along c": 1.6}, "electron_density_of_states_mass_mₑ": 2.0, "effective_density_of_conduction_states_at_300_K_per_cm3": 7.3e+19, "conduction_bottom_at": "near k = (0.67, −0.33, 0.25)", "distance_to_the_next_conduction_band_eV": 0.29, "hole_mass_mₑ": 7.6, "hole_masses_by_direction_mₑ": {"in the ab plane": 7.0, "along c": 9.1}, "hole_density_of_states_mass_mₑ": 7.7, "effective_density_of_valence_states_at_300_K_per_cm3": 5.4e+20, "valence_top_at": "near k = (0.67, −0.33, 0.25)", "distance_to_the_next_valence_band_eV": 0.9}, "structure": {"cell": {"a": 7.273, "c": 7.153}, "sites": [["Rb", "1a", 0, 0, 0], ["Tb", "1d", "1/3", "2/3", 0.5], ["Ge", "1f", "2/3", "1/3", 0.5], ["Br", "6l", -0.0006, 0.376, 0.2732]], "relaxed_in": "r²SCAN+rVV10", "starting_structure": "a calculated one from the Alexandria database"}, "ground_state": {"method": "r²SCAN+rVV10", "program": "our DFT code", "energy_above_hull_meV_per_atom": 32, "magnetic_order_without_4f_moments": "none"}, "notes_on_the_results": {"on_the_method": {"known_error": "We have no test on bands as narrow as its holes', whose masses depend strongly on the functional, and whose real carriers often hop as small polarons."}}, "run_times": {"this_property": ["Our DFT code, r²SCAN+rVV10 single point with band energies, 2 runs (9 atoms, 4×4×4 k-mesh): 11 s (bands at 2 k-points) and 16 s (bands at 33 k-points) on 4 vCPUs (Intel Xeon).", "Our DFT code, r²SCAN+rVV10 single point with band energies, 4 runs (9 atoms, 4×4×4 k-mesh): from 13 s (bands at 171 k-points) to 99 s (bands at 320 k-points) on 16 vCPUs (Intel Xeon), summing to 2.7 min.", "BoltzTraP2, band interpolation and Boltzmann transport (9 atoms, 4 bands, 244 irreducible k-points): 5 s on 4 vCPUs (AMD EPYC).", "Together these used 45 vCPU-minutes."]}}